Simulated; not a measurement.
{"formula": "Sr3Al2Bi4", "space_group": "C2/c", "property": "relaxed structure and formation energy", "method": {"name": "r²SCAN+rVV10", "program": "dft"}, "notes": ["A learned potential took the relaxation's first steps, and DFT finished it. No distortion of lower symmetry was looked for, except any that an order of spins or orbitals brings, so the crystal may be unstable against one.", "The values with spin–orbit coupling rest on a further run, with no atom moved. All the others leave it out. In our tests on four compounds of Pb, formation energies lay 0.12 eV per atom below measured enthalpies on average without the coupling, and 0.03 below with it.", "The hull is built from a list of measured and predicted phases of these elements, in the same method. Most of those were relaxed by a learned potential and then loosely by DFT, which in a few left the potential's cell as it was.", "Without spin–orbit coupling, which lowers free atoms of Tl, Pb, Bi and Po, the cohesive energy is too high.", "A label such as Sr1 counts that element's sites, in the structure's order.", "The formation energy is relative to fcc Sr (ferromagnetic in r²SCAN+rVV10, unlike the real metal; the moments lower that metal by about 8 meV per Sr atom), fcc Al and rhombohedral Bi.", "Our list of phases has no other structure of this formula, so none was compared.", "Its two gaps alone don't show whether spin–orbit coupling has inverted the bands.", "Without spin–orbit coupling, the gap in r²SCAN+rVV10 of a compound of Pb, Bi or Po can be far wider than the real one, as it is in PbTe and Bi₂Te₃.", "With spin–orbit coupling a gap in r²SCAN+rVV10 is usually too narrow, unless the bands are inverted, so it needn't be nearer the real one than the gap without."], "caution": "Some of these results are doubtful; see the notes after them.", "values": {"formation_energy_eV_per_atom": -0.7, "energy_above_hull_meV_per_atom": 13, "cohesive_energy_eV_per_atom": 3.31, "band_gap_eV": 0.53, "gap_is_direct": false, "least_direct_gap_eV": 0.57, "density_g_per_cm3": 6.21, "volume_Å3_per_atom": 34.23, "magnetic_order": "none", "formation_energy_with_spin_orbit_eV_per_atom": -0.674, "band_gap_with_spin_orbit_eV": 0.12, "least_direct_gap_with_spin_orbit_eV": 0.19, "dimensions_of_bonding": 3, "is_polar": false, "nearest_neighbours_Å": {"Al–Bi": 2.74, "Sr–Bi": 3.29}, "neighbours": {"Sr1": "6 Bi (2 at 3.29, 2 at 3.38 and 2 at 3.48 Å) and 2 Al at 3.83 Å", "Sr2": "6 Bi at 3.33 to 3.72 Å and 1 Al at 3.82 Å", "Al": "4 Bi at 2.74 to 2.82 Å, 1 Al at 3.41 Å and 2 Sr at 3.82 and 3.83 Å", "Bi1": "2 Al at 2.80 and 2.82 Å (75° apart) and 5 Sr at 3.41 to 3.72 Å", "Bi2": "2 Al at 2.74 and 2.75 Å (114° apart) and 4 Sr at 3.29 to 3.38 Å"}, "lowest_mixture_of_other_formulas": [{"formula": "Sr5Al2Bi6", "space_group": "Pbam", "share_of_atoms": 0.722, "formation_energy_eV_per_atom": -0.82, "structure_is_by_analogy": true}, {"formula": "SrBi2", "space_group": "P2_1/m", "share_of_atoms": 0.167, "formation_energy_eV_per_atom": -0.726, "structure_is_by_analogy": true}, {"formula": "Al", "share_of_atoms": 0.111}], "energy_above_that_mixture_meV_per_atom": 13}, "structure": {"cell": {"a": 14.705, "b": 11.455, "c": 7.319, "beta": 91.61}, "sites": [["Sr", "4e", 0, 0.1002, 0.25], ["Sr", "8f", 0.1235, 0.375, 0.9766], ["Al", "8f", 0.2059, 0.1229, 0.5804], ["Bi", "8f", 0.1111, 0.3278, 0.4783], ["Bi", "8f", 0.1542, 0.0889, 0.9329]], "relaxed_in": "r²SCAN+rVV10", "before_relaxation": {"source": "a calculated one from the Alexandria database", "space_group": "C2/c", "cell": {"a": 14.918, "b": 11.613, "c": 7.402, "beta": 91.74}, "sites": [["Sr", "4e", 0, 0.1006, 0.25], ["Sr", "8f", 0.1248, 0.376, 0.978], ["Al", "8f", 0.2064, 0.123, 0.5788], ["Bi", "8f", 0.1106, 0.3277, 0.4779], ["Bi", "8f", 0.1537, 0.0891, 0.9315]]}}, "notes_on_the_results": {"notes": ["With a gap as narrow as this crystal's, r²SCAN+rVV10 can put the wrong valley lowest, as it does in Ge.", "The relaxed crystal is itself among the listed phases, one built by analogy with a form of Sr₃Al₂As₄.", "No moments survive from a start with parallel spins.", "The band gap is indirect, from Γ to a point near k = (0.37, 0, −0.03). At their nearest, the two edges' k-points lie 0.16 Å⁻¹ apart. The least direct gap lies at Γ. Here k is in the reciprocal axes of the conventional cell."], "on_the_method": {"known_error": "On compounds with a large volume per atom in our tests, it missed measured formation enthalpies by 0.06 eV per atom and volumes by 1.7% on average. Its competing phases and elements may have used any of our builds. Put on one zero, their energies agreed within 0.13 meV per atom in nine of ten, but about one magnetic run in fifty ended in another state."}}, "run_times": {"relaxation_and_ground_state": ["The learned potential PET-MAD, first guess at the structure, which DFT may not use (18 atoms): 17 s on 4 vCPUs (AMD EPYC).", "r²SCAN+rVV10 single point, 2 runs (18 atoms): 10 s (72 k-points) and 11 s (16 k-points, spin-polarised) on 16 vCPUs (AMD EPYC).", "r²SCAN+rVV10 single point (18 atoms, 24 k-points): 18 s on 4 vCPUs (AMD EPYC).", "r²SCAN+rVV10 relaxation (18 atoms, 30 k-points, 6 steps): 14 s on 16 vCPUs (AMD EPYC).", "r²SCAN+rVV10 single point with band energies, 3 runs (18 atoms, 48 k-points): from 11 s (bands at 23 k-points) to 30 s (bands at 81 k-points) on 16 vCPUs (AMD EPYC), summing to 54 s.", "r²SCAN+rVV10+SOC single point with band energies, 2 runs (18 atoms, 24 k-points): 24 s (bands at 12 k-points) and 27 s (with a search for the band edges over many further k-points) on 16 vCPUs (AMD EPYC).", "Together these used 40 vCPU-minutes."]}}